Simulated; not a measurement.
{"formula": "Pt8Zn2Sb", "space_group": "C2/m", "property": "Mössbauer parameters", "of": {"nucleus": "121Sb"}, "method": {"name": "r²SCAN", "program": "dft", "known_error": "In our tests its isomer shifts missed 16 measured ones by 0.5 mm/s on average, and its quadrupole couplings missed 83 measured ones of various elements, three of them Sb's, by 10% in the median."}, "notes": ["The parameters are for atoms at rest. Velocities are for the γ ray of 37.13 keV. The coupling is eQVzz, for the ground level's tabulated quadrupole moment Q of −543 mb (Stone, IAEA, INDC(NDS)-0833, 2021).", "The isomer shift is against InSb, from the density at the nucleus by a straight line that is fitted to the measured shifts of 16 sites. In our tests that line put InSb itself at +0.47 mm/s, and not at zero. How well it ranks similar crystals hasn't been tested.", "Spin–orbit coupling is left out, which can move the gradients at and beside Pt and Sb. In our tests it moved some heavy elements' by next to nothing, and Bi's in Bi₂Se₃ by over half."], "structure": {"cell": {"a": 14.131, "b": 4.05, "c": 6.142, "beta": 103.64}, "sites": [["Pt", "4i", 0.0947, 0, 0.4624], ["Pt", "4i", 0.1781, 0, 0.9268], ["Pt", "4i", 0.3434, 0, 0.7737], ["Pt", "4i", 0.457, 0, 0.2679], ["Zn", "4i", 0.2791, 0, 0.3485], ["Sb", "2a", 0, 0, 0]], "relaxed_in": "r²SCAN", "starting_structure": "a calculated one from the Alexandria database"}, "values": {"sites": {"Sb": {"isomer_shift_mm_per_s": 1.48, "quadrupole_coupling_mm_per_s": 5.42, "Vzz_1e21_V_per_m2": -12.4, "asymmetry": 0.41, "Vzz_axis": "at 19° to its shortest bond (to Pt)"}}}, "ground_state": {"method": "r²SCAN", "program": "dft", "energy_above_hull_meV_per_atom": 97, "magnetic_order": "none"}, "notes_on_the_results": {"notes": ["By Löwdin's projections, Sb's valence shell holds 1.61 s and 3.24 p electrons, of which the p orbital along the axis of Vzz holds 1.12 electrons, and the two across it 1.06 each on average. These counts move charge from anions to cations, so they compare only between sites with like neighbours, and to about 0.03 electron. In our tests an imbalance of under 0.2 electron followed the gradient poorly. In a few test crystals an s electron was worth about −19 mm/s of shift, and a p electron +1."]}, "run_times": {"this_property": ["r²SCAN single point with electric field gradients, 2 runs (11 atoms): 23 s (576 k-points) and 37 s (1,280 k-points) on 16 vCPUs (Intel Xeon).", "r²SCAN single point (11 atoms, 576 k-points): 41 s on 16 vCPUs (Intel Xeon).", "Together these used 27 vCPU-minutes."]}}